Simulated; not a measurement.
{"formula": "Ba6Si2I3Cl", "space_group": "C2/m", "property": "Bader charges", "method": {"name": "r²SCAN+rVV10, with Bader's analysis of the density", "program": "our DFT code", "known_error": "In our tests on over 100 crystals, our DFT code's and VASP's mean charges of an element differed by 0.01 e in the median, and by about 0.3 e at most, in perchlorates, where our DFT code's match a calculation with all the electrons."}, "notes": ["A Bader charge is not an oxidation state: in a salt it's usually smaller, and in an alloy it also counts how the atoms share the space.", "Our own script averages the atoms' charges, and gives any maximum of the density on a bond between two like atoms of a non-metal or metalloid to those atoms.", "Electrons between the atoms, as in an electride, count as an atom's unless the density has a maximum there.", "The values leave out spin–orbit coupling."], "caution": "The crystal's structure or ground state is in some doubt; see the notes after the results.", "values": {"mean_charges_e": {"Ba": 1.28, "Si": -2.11, "I": -0.85, "Cl": -0.9}, "mean_basin_volumes_Å3": {"Ba": 31.8, "Si": 51.8, "I": 55.2, "Cl": 35.9}}, "structure": {"cell": {"a": 21.698, "b": 4.855, "c": 9.847, "beta": 107.01}, "sites": [["Ba", "4i", 0.1642, 0, 0.6071], ["Ba", "4i", 0.1769, 0, 0.0538], ["Ba", "4i", 0.4875, 0, 0.2641], ["Si", "4i", 0.3413, 0, 0.1847], ["I", "2a", 0, 0, 0], ["I", "4i", 0.3381, 0, 0.6743], ["Cl", "2c", 0, 0, 0.5]], "relaxed_in": "r²SCAN+rVV10", "starting_structure": "a calculated one from the Alexandria database"}, "ground_state": {"method": "r²SCAN+rVV10", "program": "our DFT code", "energy_above_hull_meV_per_atom": 42, "magnetic_order": "none"}, "notes_on_the_results": {"notes": ["The remaining notes are on the crystal's structure and ground state.", "The ground state's bands, in r²SCAN+rVV10, touch or overlap only slightly, and that functional can close a real gap."]}, "run_times": {"this_property": ["Our DFT code, r²SCAN+rVV10 single point with Bader charges (12 atoms, 200 k-points): 10 s on 16 vCPUs (AMD EPYC)."]}}